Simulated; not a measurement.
{"formula": "La2CoIr", "space_group": "Amm2", "property": "Mössbauer parameters", "of": {"nucleus": "193Ir"}, "method": {"name": "r²SCAN", "program": "dft", "known_error": "These runs use the DFT code's usual PAW data, as the ground state did."}, "notes": ["The hyperfine field rests on the calculated magnetic order, leaves out its orbital and dipolar parts, which can be as large, and isn't given as a value. It has hardly been tested at this nucleus, and may be several times off.", "Spin–orbit coupling is left out, which can move the gradients at and beside Ir. In our tests it moved some heavy elements' by next to nothing, and Bi's in Bi₂Se₃ by over half.", "The gradients are those of the magnetic state, whose order, uneven filling of the orbitals or slight distortion can give a site a gradient or an asymmetry that the structure's symmetry forbids.", "Where the asymmetry is near 1, the signs and Vzz's axis say little.", "The remaining notes are on the crystal's structure and ground state.", "r²SCAN puts the magnetic metals Cr, Fe and Co too low in energy beside many of their compounds, so one that has been made can seem unstable, most of all where that element is among its competing phases.", "r²SCAN can give a metal moments that are too large, or that the real one lacks, and can choose the wrong order."], "values": {"sites": {"Ir": {"isomer_shift_mm_per_s": 2.33, "quadrupole_splitting_mm_per_s": 3.53, "Vzz_1e21_V_per_m2": 20.4, "asymmetry": 0.89, "Vzz_axis": "along b", "contact_hyperfine_field_T": null}}}, "structure": {"cell": {"a": 4.091, "b": 4.083, "c": 11.625}, "sites": [["La", "2a", 0, 0, 0], ["La", "2b", 0.5, 0, 0.276], ["Co", "2a", 0, 0, 0.7026], ["Ir", "2b", 0.5, 0, 0.5649]], "relaxed_in": "r²SCAN", "starting_structure": "a calculated one from the Alexandria database"}, "ground_state": {"method": "r²SCAN", "program": "dft", "energy_above_hull_meV_per_atom": 163, "magnetic_order": "antiferromagnetic"}, "notes_on_the_results": {"notes": ["The parameters are for atoms at rest. Velocities are for the γ ray of 73 keV. The splitting has the sign of eQVzz, for the ground level's tabulated quadrupole moment Q of +751 mb (Stone, IAEA, INDC(NDS)-0833, 2021).", "At Ir the calculation gives a contact hyperfine field of zero.", "By Löwdin's projections in the DFT code, Ir's d orbitals hold 8.17 electrons, and dxy + dx²−y² − (dxz + dyz)/2 − dz² is −0.08, with z along the axis of Vzz. These counts move charge from anions to cations, so they compare only between sites with like neighbours, and to about 0.03 electron. A positive imbalance makes Vzz more positive, but uneven p orbitals, which aren't counted, often outweigh it.", "The isomer shift is against Ir metal, from the density at the nucleus by a straight line that is fitted to the measured shifts of 7 sites. So few sites make the known error itself unsure, and five of them are complex ions, which we calculated in salts of our own choice."]}, "run_times": {"this_property": ["r²SCAN single point with electric field gradients (8 atoms, 2,160 k-points, spin-polarised): 2.9 min on 16 vCPUs (Intel Xeon).", "r²SCAN single point with electric field gradients on a coarser k-mesh as a check (8 atoms, 1,080 k-points, spin-polarised): 2.1 min on 16 vCPUs (Intel Xeon).", "r²SCAN single point (8 atoms, 540 k-points, spin-polarised): 95 s on 16 vCPUs (Intel Xeon).", "Together these used 1.8 vCPU-hours."]}}